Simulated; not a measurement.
{"formula": "SrPtBi", "space_group": "I4_1md", "property": "orbital make-up of the electronic states", "method": {"name": "r²SCAN+rVV10, with Löwdin's projections of the states", "program": "our DFT code", "known_error": "In our tests on 61 crystals, our DFT code and VASP agreed within 0.05 eV on a centre and 1 point on a share nine times in ten, but another choice of orbitals often changes a share by 10 to 60% of itself, and typically moves a centre by 0.1 eV, or by 0.3 for an early metal's d and 0.7 for a metal's p."}, "notes": ["Our DFT code projects the states on free atoms' orbitals, made orthogonal by Löwdin's method, and our own script averages over energy, so counts and shares are approximate.", "A shell's centre is the mean energy of the middle 80% of its filled states, over all its element's atoms, and its marks are the means around their 10% and 90% points. Its count includes its share of the bonds, so a formally empty shell has one too.", "Energies are from the Fermi level, and states are counted down to −12 eV, or −17 for Bi 6s and Bi 6p. A shell may have gaps between its marks, so its centre is a mean and needn't be a level. Weight in a distant band can pull a mark far out, and the centre too.", "Densities of states are of both spins, and are converged to about 5%, except beside narrow peaks and in dips. Those at the Fermi level are averaged over about 0.1 eV, so beside a steep edge they take in its tail.", "The rest of the states lies in shells that aren't named, such as most elements' outer s, or in no orbital, as between the atoms. Most metals' empty p shells aren't projected on, so their neighbours' counts and shares take in part of that weight.", "The empty d shell of Sr is projected on for the shares, and not for the counts.", "The d shell of Sr is wide enough to take in part of the neighbours' states, so its weight at the Fermi level can be too high.", "These states are calculated without spin–orbit coupling, which would split Bi 6p and Pt 5d."], "caution": "The crystal's structure or ground state is in some doubt; see the notes after the results.", "values": {"filled_shells": {"Pt 5d": {"electrons_per_atom": 9.3, "centre_eV": -2.8, "lower_mark_eV": -4.2, "upper_mark_eV": -1.5}, "Bi 6s": {"electrons_per_atom": 1.8, "centre_eV": -11.27, "lower_mark_eV": -11.6, "upper_mark_eV": -7.0}, "Bi 6p": {"electrons_per_atom": 4.0, "centre_eV": -2.73, "lower_mark_eV": -5.0, "upper_mark_eV": -0.5}}, "states_at_the_fermi_level_per_eV_per_atom": 0.35, "mean_states_per_eV_per_atom_in_ranges_from_the_fermi_level": {"−1.5 to 0 eV": 0.62, "−0.3 to 0 eV": 0.42, "0 to 0.3 eV": 0.32, "0 to 1.5 eV": 0.35}, "shares_at_the_fermi_level_percent": {"Bi 6p": 45, "Pt 5d": 27, "Sr 4d": 18, "Bi 6s": 2, "the rest": 8}, "states_at_the_fermi_level_per_eV_per_atom_of_its_element": {"Sr 4d": 0.19, "Pt 5d": 0.28, "Bi 6s": 0.017, "Bi 6p": 0.47}}, "structure": {"cell": {"a": 4.525, "c": 16.476}, "sites": [["Sr", "4a", 0, 0, 0], ["Pt", "4a", 0, 0, 0.4234], ["Bi", "4a", 0, 0, 0.5858]], "relaxed_in": "r²SCAN+rVV10", "starting_structure": "a calculated one from the Alexandria database"}, "ground_state": {"method": "r²SCAN+rVV10", "program": "our DFT code", "energy_above_hull_meV_per_atom": 46, "magnetic_order": "none"}, "notes_on_the_results": {"notes": ["Within 1.5 eV of the Fermi level the density of states, per eV and atom and averaged over about 0.1 eV, is highest (0.84) at −0.75 eV. It stays above half of that from −1.68 to −0.18 eV, which reaches beyond those 1.5 eV. Within 1.5 eV of the Fermi level it is lowest (0.30) at +0.35 eV.", "The remaining notes are on the crystal's structure and ground state.", "The crystal lies 46 meV per atom above another structure of this formula, one from Alexandria in space group Pnma."]}, "run_times": {"this_property": ["Our DFT code, r²SCAN+rVV10 single point with density of states, 2 runs (6 atoms, 8×8×8 k-mesh, 15×15×15 k-mesh for the density of states): 33 to 45 s each on 16 vCPUs (Intel Xeon).", "Of these, the runs added for the analysis of the shells (methods run: r²SCAN+rVV10) used 8.8 vCPU-minutes.", "Of these, the runs added for the analysis of the Fermi level (methods run: r²SCAN+rVV10) used 12 vCPU-minutes.", "A calculation may also rest on runs that weren't added for it."]}}